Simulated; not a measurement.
{"formula": "AlSiP", "space_group": "R3m", "property": "effective masses", "method": {"name": "r²SCAN without spin–orbit coupling or phonons, as the bare bands' conductivity masses, averaged over each edge's carriers at 300 K", "program": "The DFT code and BoltzTraP2 26.3.1", "known_error": "In our tests against HSE06 with spin–orbit coupling, r²SCAN's mean masses were 8% off for the electrons of 12 semiconductors and 13% off for the holes of nine, which were mostly too light."}, "notes": ["A carrier's mass is the harmonic mean over directions.", "The distance to the next band is the least at one k-point, among the states within 0.1 eV of the edge.", "Coordinates of k are in the reciprocal axes of the conventional cell.", "The remaining notes are on the crystal's structure and ground state.", "The gap in r²SCAN is typically 20 to 30% too narrow, by our tests."], "structure": {"cell": {"a": 3.856, "c": 28.693}, "sites": [["Al", "3a", 0, 0, 0], ["Al", "3a", 0, 0, 0.4445], ["Si", "3a", 0, 0, 0.2194], ["Si", "3a", 0, 0, 0.9133], ["P", "3a", 0, 0, 0.1397], ["P", "3a", 0, 0, 0.3623]], "relaxed_in": "r²SCAN", "starting_structure": "a calculated one from the Alexandria database"}, "values": {"electron_mass_mₑ": 0.35, "electron_masses_by_direction_mₑ": {"in the ab plane": 0.26, "along c": 0.92}, "electron_density_of_states_mass_mₑ": 1.8, "effective_density_of_conduction_states_at_300_K_per_cm3": 5.8e+19, "conduction_bottom_at": "zone-boundary point k = (0, 0.5, 1)", "distance_to_the_next_conduction_band_eV": 0.23, "hole_mass_mₑ": 0.56, "hole_masses_by_direction_mₑ": {"in the ab plane": 0.42, "along c": 1.8}, "hole_density_of_states_mass_mₑ": 1.1, "effective_density_of_valence_states_at_300_K_per_cm3": 2.7e+19, "valence_top_at": "Γ", "distance_to_the_next_valence_band_eV": 0.0}, "ground_state": {"method": "r²SCAN", "program": "dft", "energy_above_hull_meV_per_atom": 61, "magnetic_order": "none"}, "notes_on_the_results": {"notes": ["Two bands meet at the valence top."]}, "run_times": {"this_property": ["r²SCAN single point with band energies, 7 runs (6 atoms, 100 k-points): from 4 s (bands at 1 k-point) to 19 s (bands at 229 k-points) on 4 vCPUs (AMD EPYC), summing to 74 s.", "BoltzTraP2, band interpolation and Boltzmann transport (6 atoms, 5 bands, 691 irreducible k-points): 41 s on 4 vCPUs (AMD EPYC).", "Together these used 7.7 vCPU-minutes."]}}